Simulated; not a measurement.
{"formula": "GaVO4", "space_group": "I-4", "property": "piezoelectric response", "method": {"name": "r²SCAN, from the Berry phases and stresses of strained cells, the Born charges and the vibrations at Γ, at 0 K", "program": "dft", "known_error": "In our tests of r²SCAN on three crystals like wurtzite, d₃₃ was 2 to 20% from the measured one, and a soft crystal's coefficients, or those whose electrons' and atoms' parts largely cancel, can be much further off."}, "notes": ["The coefficients are the independent ones of one domain, in Voigt's notation, with x along a and y in the plane of a and b. e is for a held strain, and d for a free crystal. Both change sign in the inverted crystal.", "The remaining notes are on the crystal's structure and ground state.", "In our tests on thirteen oxides of pentavalent V, the gap in r²SCAN was from 13% narrower than the measured one to 30% wider, and more often wider."], "caution": "Some of these results are doubtful; see the notes after them.", "values": {"largest_longitudinal_e_C_per_m2": 0.26, "largest_longitudinal_d_pC_per_N": null, "largest_shear_d_pC_per_N": null, "size_of_hydrostatic_d_pC_per_N": 0.0, "largest_longitudinal_g_mV_m_per_N": null, "largest_thickness_coupling_k2_percent": 5.7, "largest_shear_thickness_coupling_k2_percent": 10.7, "largest_clamped_film_e31f_C_per_m2": 0.41, "largest_harvesting_figure_GPa": 3.4, "e_C_per_m2": {"e14": -0.05, "e15": -0.15, "e31": -0.37, "e36": 0.18}, "d_pC_per_N": null, "elastic_constants_GPa": {"C11": 31.6, "C12": -15.7, "C13": 6.4, "C33": 38.8, "C44": 4.5, "C66": 12.9, "C16": -2.6}}, "structure": {"cell": {"a": 5.391, "c": 8.034}, "sites": [["Ga", "2a", 0, 0, 0], ["V", "2c", 0, 0.5, 0.25], ["O", "8g", 0.0981, 0.2597, 0.1292]], "relaxed_in": "r²SCAN", "starting_structure": "a calculated one, made by putting other elements into a structure from the Materials Project or the Crystallography Open Database and relaxing it with the learned potential PET-OMat"}, "ground_state": {"method": "r²SCAN", "program": "dft", "energy_above_hull_meV_per_atom": 37, "magnetic_order": "none"}, "notes_on_the_results": {"notes": ["Strain coefficients, for a free crystal, as calculated but too unsure to count: d₁₄ = −10.1, d₁₅ = −33.4, d₃₁ = −7.3 and d₃₆ = 10.6 pC/N.", "The longitudinal e is largest in size along (x, y, z) = (0.05, 0.81, 0.58), at +0.26 C/m². Of that, +0.07 comes from the electrons with the atoms held, and +0.19 from the atoms' shifts, to which the vibration at 274 cm⁻¹ (45% O, 38% Ga and 18% V, by kinetic energy) gives +0.31.", "A plate's most nearly longitudinal thickness vibration has a coupling k² of up to 5.7%, with the plate's normal along (x, y, z) = (−0.04, 0.80, 0.60). Along it, the static permittivity with the cell held is 5.5, and the stiffness against stretching is 25 GPa. A shear thickness vibration's k² is up to 10.7%, with the normal along (x, y, z) = (0.42, 0.37, 0.83). Its motion is along (x, y, z) = (−0.56, 0.83, −0.03), with an e of 0.25 C/m² in size and a stiffness at zero field of 10.6 GPa. The static permittivity along that normal is 5.6.", "In a film that its substrate holds in the plane, the transverse coefficient e₃₁,f, which is the charge on its faces for a stretch in the plane, is up to 0.41 C/m² in size, with the film's normal along c. With that normal, e₃₁,f is −0.41 C/m² for a stretch along (x, y, z) = (0.98, −0.22, 0.00), against +0.41 for one across that. Of the −0.41, +0.11 comes from the electrons with the atoms held, and −0.52 from the atoms' shifts, to which the vibration at 243 cm⁻¹ (54% O and 40% Ga, by kinetic energy) gives −0.49. The harvesting figure e₃₁,f²/ε is up to 3.4 GPa, with the normal along c, where the film's relative permittivity is 5.7.", "The strain coefficients d are too unsure to count one by one, since together they would change by more than a quarter with C₁₁, C₂₂, … C₆₆ each 1 GPa stiffer and the vibrations stiffer by their likely error. Most of that change comes from the vibrations, the lowest of which is at 85 cm⁻¹. So stiffened, the largest longitudinal d would be 10.8 pC/N, a plate's largest voltage coefficient g would be 205 mV m/N and the largest shear coefficient would be 21.0 pC/N. The crystal isn't polar, so an equal pressure on all sides gives no polarisation.", "Those oversensitive figures came out as follows: the largest longitudinal d 15.8 pC/N, a plate's largest g 290.4 mV m/N and the largest shear coefficient 34.9 pC/N.", "The remaining notes are on the crystal's structure and ground state.", "The crystal lies 37 meV per atom above another structure of this formula, one built by analogy with a form of InVO₄, in space group Cmcm."]}, "run_times": {"this_property": ["r²SCAN DFPT Γ-point phonons, permittivity and Born charges with their ground state (6 atoms, 75 k-points, further k-points of its own for the field's response): 31 s on 4 vCPUs (AMD EPYC).", "r²SCAN single point with Berry-phase polarisation, 5 runs (6 atoms, 5×5×5 k-mesh): 6 to 12 s each on 4 vCPUs (AMD EPYC), summing to 46 s.", "Together these used 5.1 vCPU-minutes."]}}